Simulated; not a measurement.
{"formula": "Ba2AuNpS5", "space_group": "Cmc2_1", "property": "Mössbauer parameters", "of": {"nucleus": "237Np"}, "method": {"name": "r²SCAN+rVV10", "program": "dft", "known_error": "In our tests its isomer shifts missed 6 measured ones by 6 mm/s on average, of a range of 92."}, "notes": ["The parameters are for atoms at rest. They are calculated with harder PAW data than usual. Velocities are for the γ ray of 59.54 keV. The coupling is eQVzz, for the ground level's tabulated quadrupole moment Q of +3886 mb (Stone, IAEA, INDC(NDS)-0833, 2021).", "The isomer shift is against NpAl₂, from the density at the nucleus by a straight line that is fitted to the measured shifts of 6 sites. So few sites, of which only one is in a metal, make the known error itself unsure. The one of Np(VI) was missed by 16 mm/s when it was left out of the fit. We haven't compared this nucleus's calculated couplings with measured ones.", "Spin–orbit coupling is left out, which can move the gradients at and beside Au and Np. In our tests it moved some heavy elements' by next to nothing, and Bi's in Bi₂Se₃ by over half.", "The gradients are those of the magnetic state, whose order, uneven filling of the orbitals or slight distortion can give a site a gradient or an asymmetry that the structure's symmetry forbids.", "A range runs over a site's atoms, which the magnetic state makes differ.", "The remaining notes are on the crystal's structure and ground state.", "A partly filled 5f shell has several states in r²SCAN, and a calculation can end in one that is up to 0.1 eV per atom above the lowest, with another gap and another ranking of the magnetic orders.", "The ground state's moments on neptunium are the spins alone, without the orbital moments that spin–orbit coupling brings. The real moments on neptunium, and their order, may be quite different, or they may vanish.", "r²SCAN puts the filled 5f levels of neptunium too high and the empty ones too low, which can close a gap, and then makes its magnetic order unreliable.", "r²SCAN+rVV10 can give a metal moments that are too large, or that the real one lacks, and can choose the wrong order."], "caution": "The crystal's structure or ground state is in some doubt; see the notes after the results.", "values": {"sites": {"Np": {"isomer_shift_mm_per_s": {"from": -12, "to": -3}, "quadrupole_coupling_mm_per_s": null}}}, "structure": {"cell": {"a": 4.079, "b": 17.923, "c": 12.71}, "sites": [["Ba", "4a", 0, 0.1179, 0], ["Ba", "4a", 0, 0.1233, 0.369], ["Au", "4a", 0, 0.4552, 0.2532], ["Np", "4a", 0, 0.1971, 0.6781], ["S", "4a", 0, 0.0499, 0.6499], ["S", "4a", 0, 0.297, 0.0379], ["S", "4a", 0, 0.3018, 0.3212], ["S", "4a", 0, 0.3421, 0.6829], ["S", "4a", 0, 0.4979, 0.9281]], "relaxed_in": "r²SCAN+rVV10", "starting_structure": "a calculated one from the Alexandria database"}, "ground_state": {"method": "r²SCAN+rVV10", "program": "dft", "energy_above_hull_meV_per_atom": 68, "magnetic_order": "ferrimagnetic"}, "notes_on_the_results": {"notes": ["At Np the calculation gives a quadrupole coupling eQVzz of +21.77 to +26.32 mm/s, from Vzz = +11.1 to +13.5 and η = 0.25 to 0.49, with Vzz in 10²¹ V/m².", "No quadrupole coupling is given as a value, since the f shell may be partly filled, and this calculation can't be relied on for which of its orbitals are filled.", "No hyperfine field is given, since at Np it usually comes mostly from the 5f electrons' orbital moment, which needs spin–orbit coupling.", "The remaining notes are on the crystal's structure and ground state.", "A distortion to a lower symmetry strains the crystal by up to 0.3% and shifts atoms by up to 0.09 Å, which is averaged out in the structure that is given.", "Spin–orbit coupling takes the ground state's density of states at the Fermi level from 0.18 to 0.41 per eV per atom."]}, "run_times": {"this_property": ["r²SCAN+rVV10 single point with electric field gradients, 2 runs (36 atoms, spin-polarised, 800 eV cutoff): 29 min (80 k-points) and 63 min (135 k-points) on 32 vCPUs (Intel Xeon)."]}}